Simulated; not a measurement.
{"formula": "BiSbSe3", "space_group": "Pnma", "property": "refractive index and optical absorption", "method": {"name": "r²SCAN+rVV10 by independent particles, moved to HSE06's gap, without excitons, local fields, phonons or spin–orbit coupling", "program": "dft", "known_error": "In our tests on 54 crystals with direct gaps over 1.2 eV, it missed the refractive index measured below the gap by 3% on average, while Abbe numbers were about a quarter too high, and absorption near the edge was often only half the measured."}, "notes": ["If p, d or f levels of Bi and Sb form a band edge, spin–orbit coupling mixes them, which can brighten a weak or forbidden transition, though not one that parity forbids, and can shrink the spread between polarisations.", "The onsets share the error of HSE06's gap. In our tests on 56 compounds of Tl, Pb or Bi, HSE06 without spin–orbit coupling missed the measured gap by 0.5 eV on average, and was usually too wide.", "Coordinates of k are in the reciprocal axes of the conventional cell.", "The remaining notes are on the crystal's structure and ground state.", "The ground state's band edges weren't searched for again with spin–orbit coupling, so its gap with that may be too wide. The ground state's two gaps alone don't show whether spin–orbit coupling has inverted the bands.", "Without spin–orbit coupling, the gap in r²SCAN+rVV10 of a compound of Pb, Bi or Po can be far wider than the real one, as it is in PbTe and Bi₂Te₃.", "With spin–orbit coupling a gap in r²SCAN+rVV10 is usually too narrow, unless the bands are inverted, so it needn't be nearer the real one than the gap without."], "caution": "Some of these results are doubtful; see the notes after them.", "structure": {"cell": {"a": 10.868, "b": 4.076, "c": 13.413}, "sites": [["Bi", "4c", 0.163, 0.25, 0.0378], ["Sb", "4c", 0.0363, 0.25, 0.6367], ["Se", "4c", 0.1457, 0.25, 0.4605], ["Se", "4c", 0.3183, 0.25, 0.2102], ["Se", "4c", 0.4741, 0.25, 0.6293]], "relaxed_in": "r²SCAN+rVV10", "starting_structure": "a calculated one from the Alexandria database"}, "values": {"refractive_index_at_long_wavelengths": 3.77, "electronic_permittivity": 14.2, "refractive_index_at_589_nm": 5.08, "refractive_index_at_589_nm_by_polarisation": {"along a": 4.97, "along b": 5.45, "along c": 4.8}, "birefringence_at_long_wavelengths": 0.309, "birefringence_at_589_nm": 0.65, "abbe_number": null, "onset_of_direct_absorption_at_1_per_μm_eV": 1.56, "onset_above_band_gap_eV": 0.18, "onset_of_direct_absorption_at_10_per_μm_eV": 1.9, "direct_absorption_at_589_nm_per_μm": 19, "efficiency_of_an_ideal_solar_cell_0.5_μm_thick_by_direct_absorption_percent": 28.0}, "ground_state": {"method": "r²SCAN+rVV10", "program": "dft", "energy_above_hull_meV_per_atom": 13, "magnetic_order": "none"}, "notes_on_the_results": {"notes": ["Every transition is moved up by 0.27 eV, which makes the least direct gap 1.43 eV, as in HSE06. The band gap in HSE06 is 1.39 eV, and without phonons nothing is absorbed between the two.", "The transition across r²SCAN+rVV10's least direct gap, at a point near k = (0.35, 0, 0.05), is weak: its Kane energy 2|p|²/m is 0.42 eV, as a mean over polarisations (0.83 along a, 0.00 along b and 0.42 along c). The first transition at that point whose mean Kane energy is 1 eV or more lies 0.91 eV higher.", "Some polarisation reaches 1 per μm at 1.49 eV, and at 1.74 eV all of them do, a spread of 0.26 eV. By axis, it is first reached at 1.55 eV along a, 1.74 eV along b and 1.49 eV along c.", "Up to 8 eV, the mean ε₂, smoothed, has a peak of 28 at 3.1 eV.", "Light of 589 nm lies above the direct gap, so the index there is the real part of a complex one, which we haven't tested and which can change fast with the wavelength. The mean index rises by 0.1355 from 656 to 486 nm, for an Abbe number of 30.1, which doesn't count, since the crystal absorbs at or near those wavelengths.", "Sunlight (AM1.5G) offers 33.4 mA/cm² above the band gap of 1.39 eV, of which a film 500 nm thick on a mirror, with no reflection at its front, absorbs 28.0. With only the radiative loss of a perfect absorber with that gap, a film's efficiency would be 28.0%.", "Spin–orbit coupling, which is left out, narrows the least direct gap by 0.49 eV, and may move the onsets by as much. A solar cell's efficiency could be far from this one.", "The remaining notes are on the crystal's structure and ground state.", "Another structure of this formula, one from the Materials Project in space group Pnma too but with its atoms arranged differently, lies 8 meV per atom below the crystal."]}, "run_times": {"this_property": ["HSE06 single point with band energies (20 atoms, 32 k-points, bands at 5 k-points): 67 s on 32 vCPUs (AMD EPYC).", "r²SCAN+rVV10 single point with independent-particle optics (20 atoms, 32 k-points, 104 empty bands): 6.2 min on 16 vCPUs (AMD EPYC).", "r²SCAN+rVV10 single point with independent-particle optics (20 atoms, 32 k-points, 1 k-point for the optics, 32 empty bands): 77 s on 4 vCPUs (AMD EPYC).", "Together these used 2.3 vCPU-hours."]}}